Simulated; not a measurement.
{"formula": "Mg2SbO2(AsO4)", "space_group": "Cmcm", "property": "band gap under pressure", "method": {"name": "r²SCAN, from cells of slightly less and more volume with the shape and atoms relaxed, at 0 K", "program": "dft", "known_error": "In our tests of r²SCAN on nine mostly stiff crystals without moments, the gap's dE/d ln V was on average 1.0 eV from the measured one and its dE/dP 7 meV per GPa, though a soft crystal's error per GPa can be many times that."}, "notes": ["The slopes leave out spin–orbit coupling, which can change them.", "The remaining notes are on the crystal's structure and ground state.", "The gap in r²SCAN is typically 20 to 30% too narrow, by our tests."], "caution": "Some of these results are doubtful; see the notes after them.", "values": {"gap_slope_with_pressure_meV_per_GPa": 15.4, "gap_slope_with_log_volume_eV": -1.3, "least_direct_gap_slope_with_log_volume_eV": -1.37, "hydrostatic_bulk_modulus_GPa": 84.4}, "structure": {"cell": {"a": 7.891, "b": 12.325, "c": 5.33}, "sites": [["Mg", "8g", 0.1937, 0.0949, 0.25], ["Sb", "4c", 0, 0.4168, 0.25], ["As", "4c", 0, 0.8005, 0.25], ["O", "8e", 0.3378, 0, 0], ["O", "8f", 0, 0.1158, 0.0033], ["O", "8g", 0.1758, 0.7269, 0.25]], "relaxed_in": "r²SCAN", "starting_structure": "a calculated one from the Open Quantum Materials Database"}, "ground_state": {"method": "r²SCAN", "program": "dft", "energy_above_hull_meV_per_atom": 36, "band_gap_eV": 3.64, "band_gap_with_spin_orbit_eV": 3.61, "magnetic_order": "none"}, "notes_on_the_results": {"notes": ["With 2% less and more volume (steps of 0.02 in ln V), and the shape and atoms relaxed, the pressure changes by +1.77 and −1.60 GPa, which is a bulk modulus of 84.4 GPa. Each 1% of volume changes a by 0.26%, b by 0.54% and c by 0.21%.", "The r²SCAN gap changes by +26 meV when squeezed and by −26 meV when stretched, so dE/d ln V is −1.30 eV and dE/dP is 15.4 meV per GPa.", "The least direct gap changes by +27 meV when squeezed and by −28 meV when stretched, so its dE/d ln V is −1.37 eV and its dE/dP is 16.3 meV per GPa.", "Its elastic constants didn't settle whether the structure is mechanically stable, and these results are for it with its symmetry kept."]}, "run_times": {"this_property": ["r²SCAN relaxation in a fixed cell, 6 runs (20 atoms, 175 k-points): from 10 s (3 steps) to 22 s (6 steps) on 16 vCPUs, summing to 90 s.", "r²SCAN single point with band energies, 3 runs (20 atoms, bands at 44 k-points): from 6 s (48 k-points) to 7 s (45 k-points) on 16 vCPUs (AMD EPYC), summing to 20 s.", "Together these used 29 vCPU-minutes."]}}